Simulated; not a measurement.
{"formula": "TiV5Cr6", "space_group": "Immm", "property": "plasma frequency and Fermi velocity", "method": {"name": "r²SCAN", "program": "The DFT code and BoltzTraP2 26.3.1", "known_error": "In our tests on 28 metals, its plasma frequencies missed the measured ones by 13% in the median and were mostly too high, most of all in the magnets Fe and FeSn, at 1.7 and 2.6 times the measured."}, "notes": ["BoltzTraP2 interpolated the bands from 1513 irreducible k-points. The sums over the Fermi surface are at 300 K, without spin–orbit coupling. The plasma frequency is Drude's, unscreened. All electrons are taken to have one mean free path λ, which isn't calculated. Correlations that make electrons heavier are left out.", "These are the figures of the magnetic order that is given, and can change much with that order.", "The remaining notes are on the crystal's structure and ground state.", "r²SCAN puts the magnetic metals Cr, Fe and Co too low in energy beside many of their compounds, so one that has been made can seem unstable, most of all where that element is among its competing phases.", "r²SCAN can give a metal moments that are too large, or that the real one lacks, and can choose the wrong order."], "structure": {"cell": {"a": 4.201, "b": 5.967, "c": 12.654}, "sites": [["Ti", "2a", 0, 0, 0], ["V", "2d", 0.5, 0, 0.5], ["V", "4i", 0, 0, 0.3331], ["V", "4j", 0.5, 0, 0.1647], ["Cr", "4h", 0, 0.2409, 0.5], ["Cr", "8l", 0, 0.2537, 0.1696]], "relaxed_in": "r²SCAN", "starting_structure": "a calculated one from the Alexandria database"}, "values": {"plasma_frequency_eV": 4.74, "rms_fermi_velocity_1e5_m_per_s": 3.37, "resistivity_times_mean_free_path_1e-16_ohm_m2": 8.68, "lowest_plasma_frequency_eV": 4.2, "highest_plasma_frequency_eV": 5.19, "resistivity_times_mean_free_path_along_best_axis_1e-16_ohm_m2": 6.92, "resistivity_times_mean_free_path_along_worst_axis_1e-16_ohm_m2": 11.4, "spin_polarisation_of_current_percent": -3}, "ground_state": {"method": "r²SCAN", "program": "dft", "energy_above_hull_meV_per_atom": 44, "magnetic_order": "ferrimagnetic"}, "notes_on_the_results": {"notes": ["The plasma frequency is 5.19 eV along b, 4.77 along c and 4.20 along a, with a root mean square of 4.74.", "The resistivity times λ is 6.92 × 10⁻¹⁶ Ω m² along b, 8.79 along c and 11.4 along a, with a harmonic mean of 8.68.", "The mean plasma frequency is 3.29 eV for the majority spin and 3.41 eV for the minority spin, which add in squares. In these sums the two spins have 0.13 and 0.87 states per eV and atom, with root-mean-square velocities of 6.51 and 2.60 × 10⁵ m/s. With one relaxation time, the current's spin polarisation is 3%, in favour of the minority spin."]}, "run_times": {"this_property": ["r²SCAN single point with band energies, 10 runs (12 atoms, 540 k-points, spin-polarised): from 19 s (bands at 93 k-points) to 44 s (bands at 289 k-points) on 16 vCPUs (AMD EPYC), summing to 5.9 min.", "BoltzTraP2, band interpolation and Boltzmann transport, 4 runs (12 atoms, 23 bands): from 8 s (93 irreducible k-points) to 21 s (1,513 irreducible k-points) on 4 vCPUs (Intel Xeon), summing to 49 s.", "Together these used 97 vCPU-minutes."]}}